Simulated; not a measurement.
{"formula": "Cs3HgBr5", "space_group": "Pnma", "property": "surface energy and band edges", "of": {"face": "(0 1 0)", "termination": "Cs, with Br at 0.32 Å beneath it as cut"}, "method": {"name": "r²SCAN+rVV10 on a slab, with HSE06 for the band edges that are marked so", "program": "dft", "known_error": "In our tests on ten faces, ionisation energies were on average 0.4 eV off in HSE06 and 0.8 in r²SCAN, and up to 1.1 and 1.7 too low (MgO), and seven faces' affinities 0.3 and 0.4 eV off on average, and up to 0.9 and 1.2; the surface energy is untested."}, "notes": ["The cut breaks 18.9 Cs–Br (3.47 to 4.09 Å) bonds per nm², for the two new faces together.", "The slab is bare and stoichiometric. A learned potential (PET-OMat) chose its cut and starting positions, from which r²SCAN+rVV10 relaxed it, with its middle held. A reconstruction may have been missed.", "The remaining notes are on the crystal's structure and ground state.", "The gap of a halide in r²SCAN+rVV10 is typically 25 to 35% too narrow, by our tests.", "With spin–orbit coupling a gap in r²SCAN+rVV10 is usually too narrow, so it needn't be nearer the real one than the gap without."], "caution": "The crystal's structure or ground state is in some doubt; see the notes after the results.", "values": {"surface_energy_J_per_m2": 0.26, "ionisation_energy_eV": 4.96, "electron_affinity_eV": 2.1, "ionisation_energy_hse06_eV": 5.4, "electron_affinity_hse06_eV": 1.78, "gap_at_face_eV": 2.86, "tensile_surface_stress_averaged_over_directions_N_per_m": -0.1, "outer_atoms_move_out_from_slab_middle_A": {"Cs": -0.34}}, "structure": {"cell": {"a": 9.189, "b": 11.205, "c": 13.847}, "sites": [["Cs", "4c", 0.0756, 0.25, 0.0511], ["Cs", "8d", 0.0786, 0.0162, 0.3308], ["Hg", "4c", 0.1996, 0.25, 0.6113], ["Br", "4c", 0.1226, 0.25, 0.7939], ["Br", "4c", 0.321, 0.25, 0.2619], ["Br", "4c", 0.4557, 0.25, 0.9944], ["Br", "8d", 0.188, 0.545, 0.0641]], "relaxed_in": "r²SCAN+rVV10", "starting_structure": "a measured one from the Crystallography Open Database", "slab": {"atoms": 72, "thickness_A": 22.4, "surface_cell": {"a": 9.19, "b": 13.85, "gamma": 90.0}}}, "ground_state": {"method": "r²SCAN+rVV10", "program": "dft", "energy_above_hull_meV_per_atom": 0, "magnetic_order": "none"}, "notes_on_the_results": {"notes": ["The values leave out spin–orbit coupling, which takes the crystal's gap from 2.86 to 2.76 eV, and can move both band edges.", "The remaining notes are on the crystal's structure and ground state.", "The ground state's band edges weren't searched for again with spin–orbit coupling, so its gap with that may be too wide."]}, "run_times": {"this_property": ["The learned potential PET-OMat, first guess at the structure, which DFT may not use (36 atoms): 11 s on 4 vCPUs (AMD EPYC).", "The learned potential PET-OMat, screening and relaxations of candidate slabs, 4 runs: from 48 s (at most 128 atoms, 1 face) to 9.2 min (at most 128 atoms, 12 faces) on 16 vCPUs (AMD EPYC), summing to 21 min.", "r²SCAN+rVV10 relaxation in a fixed cell, 10 runs (cell with vacuum): from 40 s (36 atoms, 4 k-points, 6 steps) to 2.1 min (108 atoms, 2 k-points, 5 steps) on 16 vCPUs (Intel Xeon), summing to 13 min.", "r²SCAN+rVV10 single point, 18 runs: from 14 s (36 atoms, 18 k-points) to 3.3 min (108 atoms, 6 k-points, cell with vacuum) on 16 vCPUs (Intel Xeon), summing to 17 min.", "r²SCAN+rVV10 single point with band energies, 6 runs: from 22 s (36 atoms, 8 k-points, bands at 1 k-point) to 5.7 min (108 atoms, 6 k-points, bands at 12 k-points, cell with vacuum) on 16 vCPUs, summing to 19 min.", "HSE06 single point (36 atoms, 4 k-points): 30 s on 32 vCPUs (AMD EPYC).", "HSE06 single point, 5 runs (cell with vacuum): from 45 s (36 atoms, 2 k-points) to 6.8 min (72 atoms, 2 k-points) on 16 vCPUs (Intel Xeon), summing to 17 min.", "Together these used 23 vCPU-hours.", "These runs were for 5 cuts of its faces together."]}}